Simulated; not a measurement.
{"formula": "LaPt3In3", "space_group": "P6_3/m", "property": "Bader charges", "method": {"name": "r²SCAN, with Bader's analysis of the density", "program": "our DFT code", "known_error": "In our tests on over 100 crystals, our DFT code's and VASP's mean charges of an element differed by 0.01 e in the median, and by about 0.3 e at most, in perchlorates, where our DFT code's match a calculation with all the electrons."}, "notes": ["A Bader charge is not an oxidation state: in a salt it's usually smaller, and in an alloy it also counts how the atoms share the space.", "Our own script averages the atoms' charges, and gives any maximum of the density on a bond between two like atoms of a non-metal or metalloid to those atoms.", "Electrons between the atoms, as in an electride, count as an atom's unless the density has a maximum there.", "The values leave out spin–orbit coupling."], "structure": {"cell": {"a": 9.097, "c": 4.509}, "sites": [["La", "2c", "1/3", "2/3", 0.25], ["Pt", "6h", 0.4381, 0.0505, 0.25], ["In", "6h", 0.2994, 0.2498, 0.25]], "relaxed_in": "r²SCAN", "starting_structure": "a calculated one from the Alexandria database"}, "values": {"mean_charges_e": {"La": 1.73, "Pt": -1.14, "In": 0.57}, "mean_basin_volumes_Å3": {"La": 20.8, "Pt": 24.4, "In": 22.6}}, "ground_state": {"method": "r²SCAN", "program": "our DFT code", "energy_above_hull_meV_per_atom": 92, "magnetic_order": "none"}, "run_times": {"this_property": ["Our DFT code, r²SCAN single point with Bader charges (14 atoms, 396 k-points): 20 s on 16 vCPUs (Intel Xeon)."]}}